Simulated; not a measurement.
{"formula": "LiSrGa", "space_group": "I4/mmm", "property": "orbital make-up of the electronic states", "method": {"name": "r²SCAN, with Löwdin's projections of the states", "program": "our DFT code", "known_error": "In our tests on 61 crystals, our DFT code and VASP agreed within 0.05 eV on a centre and 1 point on a share nine times in ten, but another choice of orbitals often changes a share by 10 to 60% of itself, and typically moves a centre by 0.1 eV, or by 0.3 for an early metal's d and 0.7 for a metal's p."}, "notes": ["Our DFT code projects the states on free atoms' orbitals, made orthogonal by Löwdin's method, and our own script averages over energy, so counts and shares are approximate.", "A shell's centre is the mean energy of the middle 80% of its filled states, over all its element's atoms, and its marks are the means around their 10% and 90% points. Its count includes its share of the bonds, so a formally empty shell has one too.", "Energies are from the Fermi level, and states are counted down to −17 eV. A shell may have gaps between its marks, so its centre is a mean and needn't be a level. Weight in a distant band can pull a mark far out, and the centre too.", "Densities of states are of both spins, and are converged to about 5%, except beside narrow peaks and in dips. Those at the Fermi level are averaged over about 0.1 eV, so beside a steep edge they take in its tail.", "The rest of the states lies in shells that aren't named, such as most elements' outer s, or in no orbital, as between the atoms. Most metals' empty p shells aren't projected on, so their neighbours' counts and shares take in part of that weight.", "The empty d shell of Sr is projected on for the shares, and not for the counts.", "The d shell of Sr is wide enough to take in part of the neighbours' states, so its weight at the Fermi level can be too high."], "structure": {"cell": {"a": 4.731, "c": 14.099}, "sites": [["Li", "4c", 0, 0.5, 0], ["Sr", "4e", 0, 0, 0.1717], ["Ga", "4e", 0, 0, 0.4084]], "relaxed_in": "r²SCAN", "starting_structure": "a calculated one from the Open Quantum Materials Database"}, "values": {"filled_shells": {"Ga 4s": {"electrons_per_atom": 1.4, "centre_eV": -5.76, "lower_mark_eV": -7.2, "upper_mark_eV": -3.1}, "Ga 4p": {"electrons_per_atom": 3.2, "centre_eV": -1.24, "lower_mark_eV": -3.5, "upper_mark_eV": -0.4}}, "states_at_the_fermi_level_per_eV_per_atom": 0.32, "mean_states_per_eV_per_atom_in_ranges_from_the_fermi_level": {"−1.5 to 0 eV": 0.63, "−0.3 to 0 eV": 0.35, "0 to 0.3 eV": 0.32, "0 to 1.5 eV": 0.48}, "shares_at_the_fermi_level_percent": {"Ga 4p": 46, "Sr 4d": 37, "Ga 4s": 2, "the rest": 15}, "states_at_the_fermi_level_per_eV_per_atom_of_its_element": {"Sr 4d": 0.36, "Ga 4s": 0.02, "Ga 4p": 0.45}}, "ground_state": {"method": "r²SCAN", "program": "our DFT code", "energy_above_hull_meV_per_atom": 0, "magnetic_order": "none"}, "notes_on_the_results": {"notes": ["Within 1.5 eV of the Fermi level the density of states, per eV and atom and averaged over about 0.1 eV, is highest (0.89) at −0.50 eV. It stays above half of that from −1.48 to −0.28 eV. Within 1.5 eV of the Fermi level it is lowest (0.32) at +0.25 eV."]}, "run_times": {"this_property": ["Our DFT code, r²SCAN single point with density of states, 2 runs (6 atoms, 8×8×8 k-mesh, 15×15×15 k-mesh for the density of states): 7 to 16 s each on 16 vCPUs.", "Of these, the runs added for the analysis of the shells (methods run: r²SCAN) used 4.3 vCPU-minutes.", "Of these, the runs added for the analysis of the Fermi level (methods run: r²SCAN) used 1.9 vCPU-minutes.", "A calculation may also rest on runs that weren't added for it."]}}